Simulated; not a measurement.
{"formula": "Na3BiO3", "space_group": "I-43m", "property": "Raman spectrum", "method": {"name": "harmonic modes at Γ, from force constants, Born charges and Raman tensors by perturbation theory in r²SCAN, with Placzek's formula for a powder's areas at 532 nm and 300 K, off resonance", "program": "The DFT code, with our own scripts for the modes, their symmetries and their areas", "known_error": "In our tests on 40 insulators, half of 110 measured Raman lines were met within 1.4%, and nine in ten within 7%; the line of largest area was the one that is measured strongest in 8 of 10 crystals (whose spectra we took from memory), and no efficiency was set against a measured one."}, "notes": ["Strongest means of largest area. Widths aren't calculated, and a narrow line may stand taller.", "Only a few kinds of bond are examined in naming a mode's motion, so it may also stretch others.", "Polar modes are given at their transverse frequencies, with only the Raman area that is scattered within about 15 cm⁻¹ of those. Their longitudinal and oblique waves scatter at other frequencies, and are left out of the lines, the total and the shares.", "The vibrations are calculated without spin–orbit coupling, which can shift them with such heavy atoms.", "Stability away from Γ wasn't calculated.", "The remaining notes are on the crystal's structure and ground state.", "With spin–orbit coupling a gap in r²SCAN is usually too narrow, so it needn't be nearer the real one than the gap without."], "caution": "The crystal's structure or ground state is in some doubt; see the notes after the results.", "structure": {"cell": {"a": 9.606}, "sites": [["Na", "24g", 0.1229, 0.1229, 0.4021], ["Bi", "8c", 0.3575, 0.3575, 0.3575], ["O", "24g", 0.1289, 0.1289, 0.6436]], "relaxed_in": "r²SCAN", "starting_structure": "a calculated one from the Materials Project"}, "values": {"lines_allowed_by_symmetry": 23, "strongest_line_cm-1": 630, "strongest_line_percent_of_area": 45, "strongest_line_efficiency_1e-9_per_cm_per_sr": 300, "total_efficiency_1e-9_per_cm_per_sr": 650, "lines": [{"frequency_cm-1": 78, "symmetry": "T2", "area_percent_of_strongest": 10, "kinetic_energy_and_motion": "Bi 83%; shifts BiO₃ groups"}, {"frequency_cm-1": 82, "symmetry": "E", "area_percent_of_strongest": 4, "kinetic_energy_and_motion": "Bi 90%; shifts BiO₃ groups"}, {"frequency_cm-1": 90, "symmetry": "A1", "area_percent_of_strongest": 22, "kinetic_energy_and_motion": "Bi 85%; shifts BiO₃ groups"}, {"frequency_cm-1": 140, "symmetry": "T2", "area_percent_of_strongest": 3, "kinetic_energy_and_motion": "Na 60%, Bi 22%, O 19%"}, {"frequency_cm-1": 176, "symmetry": "T2", "area_percent_of_strongest": 1, "kinetic_energy_and_motion": "Na 95%"}, {"frequency_cm-1": 179, "symmetry": "E", "area_percent_of_strongest": 2, "kinetic_energy_and_motion": "Na 92%"}, {"frequency_cm-1": 197, "symmetry": "T2", "area_percent_of_strongest": "<1", "kinetic_energy_and_motion": "Na 89%"}, {"frequency_cm-1": 203, "symmetry": "T2", "area_percent_of_strongest": 3, "kinetic_energy_and_motion": "Na 89%"}, {"frequency_cm-1": 205, "symmetry": "A1", "area_percent_of_strongest": 23, "kinetic_energy_and_motion": "Na 96%"}, {"frequency_cm-1": 227, "symmetry": "T2", "area_percent_of_strongest": 2, "kinetic_energy_and_motion": "O 68%, Na 31%; turns BiO₃ groups"}, {"frequency_cm-1": 235, "symmetry": "E", "area_percent_of_strongest": 2, "kinetic_energy_and_motion": "Na 70%, O 30%"}, {"frequency_cm-1": 240, "symmetry": "E", "area_percent_of_strongest": "<1", "kinetic_energy_and_motion": "Na 90%"}, {"frequency_cm-1": 247, "symmetry": "T2", "area_percent_of_strongest": "<1", "kinetic_energy_and_motion": "Na 92%"}, {"frequency_cm-1": 256, "symmetry": "A1", "area_percent_of_strongest": "<1", "kinetic_energy_and_motion": "Na 98%"}, {"frequency_cm-1": 266, "symmetry": "E", "area_percent_of_strongest": "<1", "kinetic_energy_and_motion": "O 65%, Na 34%; turns BiO₃ groups"}, {"frequency_cm-1": 294, "symmetry": "T2", "area_percent_of_strongest": "<1", "kinetic_energy_and_motion": "O 89%; bends BiO₃ groups"}, {"frequency_cm-1": 312, "symmetry": "A1", "area_percent_of_strongest": 3, "kinetic_energy_and_motion": "O 93%; bends BiO₃ groups"}, {"frequency_cm-1": 320, "symmetry": "E", "area_percent_of_strongest": "<1", "kinetic_energy_and_motion": "O 88%; bends BiO₃ groups"}, {"frequency_cm-1": 331, "symmetry": "T2", "area_percent_of_strongest": 4, "kinetic_energy_and_motion": "O 89%; bends BiO₃ groups"}, {"frequency_cm-1": 539, "symmetry": "T2", "area_percent_of_strongest": "<1", "kinetic_energy_and_motion": "O 93%; stretches Bi–O antisymmetrically"}, {"frequency_cm-1": 572, "symmetry": "E", "area_percent_of_strongest": 39, "kinetic_energy_and_motion": "O 94%; stretches Bi–O antisymmetrically"}, {"frequency_cm-1": 598, "symmetry": "T2", "area_percent_of_strongest": "<1", "kinetic_energy_and_motion": "O 95%; stretches Bi–O symmetrically"}, {"frequency_cm-1": 630, "symmetry": "A1", "area_percent_of_strongest": 100, "kinetic_energy_and_motion": "O 96%; stretches Bi–O symmetrically"}], "optical_modes_by_where_symmetry_allows_them": {"Raman": "5A1 + 7E", "Raman and infrared": "11T2", "neither Raman nor infrared": "2A2 + 9T1"}, "mean_electronic_permittivity": 3.33}, "ground_state": {"method": "r²SCAN", "program": "dft", "energy_above_hull_meV_per_atom": 0, "magnetic_order": "none"}, "notes_on_the_results": {"notes": ["In the vibration at 630 cm⁻¹, with the largest move of an atom taken as 0.1 Å, the first-order changes of length include +0.11 Å for Bi–O (2.06 Å long) and −0.10 to 0.00 Å for Na–O (2.32 to 2.46 Å long, and changing most at 2.32).", "The remaining notes are on the crystal's structure and ground state.", "Learned potentials relaxed some other structures of this formula and put them higher, and DFT didn't calculate them, so one may still be lower.", "Without spin–orbit coupling, a wide gap in r²SCAN of an oxide of Bi is typically within about 10% of the measured edge of absorption."]}, "run_times": {"this_property": ["r²SCAN DFPT Γ-point phonons, permittivity and Born charges with their ground state (28 atoms, 3×3×3 k-mesh, further k-points of its own for the field's response): 87 s on 16 vCPUs (Intel Xeon).", "r²SCAN DFPT Raman tensors and χ⁽²⁾ with their ground state (28 atoms, 2×2×2 k-mesh, further k-points of its own for the field's response): 2.9 min on 16 vCPUs (Intel Xeon).", "Together these used 69 vCPU-minutes."]}}